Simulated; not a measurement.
{"conductor": "Rh (fcc)", "boundary": "Σ5 (210)[001] symmetric tilt boundary", "disorientation_deg": 36.9, "guest": "H", "series": ["The resistance that guests add to the Σ5 (210)[001] symmetric tilt boundary of Rh (fcc)", "The resistance that H adds to conductors' grain boundaries"], "method": "Landauer transmission at zero bias between two semi-infinite perfect crystals, from plane-wave PAW DFT in our DFT code, in r²SCAN, PBEsol and LAK (the meta-GGA of Lebeda, Aschebrock and Kümmel), all on one structure. The junction's potential comes from a slab of 60 atoms, with about 15 Å or more of each crystal, k-points that span 38 Å or more, a Gaussian smearing of 0.1 eV and no search for lower electronic states. Each crystal's potential comes from a bulk run of its own. The plane waves fade out smoothly around 510 eV in r²SCAN, 480 eV in PBEsol and 570 eV in LAK. The conductance per area, G, is averaged over the electrons' energies at 300 K, with the atoms at rest, and is summed over 1,148 inequivalent k-points in r²SCAN, which the program refined. With G₁ and G₂ the perfect crystals' ballistic conductances, the specific resistance is 1/G − (1/G₁ + 1/G₂)/2, a formula that takes the arriving electrons' directions to be randomised. 1 fΩ m² is 10⁻¹⁵ Ω m². Those sizes and methods are of the cell with 6.19 guests per nm². The clean boundary has the same cutoffs, in its own repeat.", "structure_found_by": "The clean boundary is flat, ordered and at 0 K. 1,798 trials on interatomic potentials, ranked by the learned potential PET-MAD, proposed its forms. r²SCAN relaxed the best in a periodic bicrystal, whose boundaries are about 13 Å apart, and this is the lowest that ended soundly, or the simplest that ties with it. It was then set between two perfect crystals at r²SCAN's lattice, which were held at the offset of that bicrystal's grains, and r²SCAN relaxed the 20 Å between them again, in a slab with about 7 Å or more of each. At 1.24 guests per nm², a learned potential proposed the guest's sites, r²SCAN relaxed 7 of them, and the lowest sound one was taken. Each denser cell starts from that site in a smaller repeat, with no new search, so it needn't be the lowest form at its coverage, and whether it would form wasn't calculated. Every cell was relaxed as a bicrystal with guests at one of its two boundaries, whose grains could part and slide, and then between perfect crystals as the clean one was. The guests are an ordered array, and not a random one. The dilute guest had no moment over 0.1 μB, so no cell has spin.", "tests": "On 15 ordered grain boundaries in 11 conductors, 25 Å of each crystal in the slab changed the resistance by at most 0.5%. Relaxing a region about 10 Å thicker around each of those boundaries changed its resistance by at most 2%. As a second code, SIESTA with TBtrans repeated 200 of our smaller ordered boundaries in PBEsol, on the same structures and by the same formula. Of those, 95 had a guest, and 183 were drawn at random. It gave no result on 2 more. Our DFT code's whole resistance differed from SIESTA's by a median 1.3%, and by at most 20%. In seven null tests, in which the guest was the host's own atom in a shaken supercell, the resistance came within 1.5% of the clean boundary's, and our margin for a real change is twice that. Without the refined run, what the guests add in the main method moved by a median 0.2% of the clean boundary's resistance, and by at most 3%, in 51 cells of 19 cases. A null test at copper's coherent twin was then 3.6% off, so without that run the margin is 7% at a boundary that reflects under a tenth.", "lab_check": "We found no usable measurement of what a known amount of an impurity adds to a boundary's resistance. On elemental metals' clean boundaries this method missed its lab check, as in earlier studies, since real polycrystals resisted up to several times as much.", "the_dilute_site": {"about": "In r²SCAN, PBEsol and RPBE, on r²SCAN's structures, scaled to each method's lattice, at a fixed length and at 0 K. A negative energy favours the boundary over the guest's lowest site in the bulk. In 20 tests, twice the area moved such an energy by about 0.04 eV on average (3 to 6% of the mean size), and by 0.2 eV at most. The lab check above isn't of these energies.", "sort": "an added atom", "distance_from_the_boundary's_plane_A": 0.05, "segregation_energy_eV": {"r²SCAN": -0.46, "PBEsol": -0.47, "RPBE": -0.39}}, "by_coverage": [{"guests_per_nm2": 1.24, "guests'_spacing_along_their_rows_and_between_those_A": [8.5, 9.5], "doubts": ["Some of these results are doubtful; see the notes after them."], "results": {"r²SCAN": {"specific_resistance_fOhm_m2": 0.308, "conductance_per_fOhm_m2": 1.366, "perfect_crystal's_ballistic_conductance_per_fOhm_m2": 2.36, "percent_of_channels_reflected": 42.0, "program's_estimate_of_the_k_sum's_error_in_the_conductance_percent": 0.7}, "PBEsol": {"specific_resistance_fOhm_m2": 0.315, "conductance_per_fOhm_m2": 1.346, "perfect_crystal's_ballistic_conductance_per_fOhm_m2": 2.34, "percent_of_channels_reflected": 42.5, "program's_estimate_of_the_k_sum's_error_in_the_conductance_percent": 0.8}, "LAK": {"specific_resistance_fOhm_m2": 0.301, "conductance_per_fOhm_m2": 1.383, "perfect_crystal's_ballistic_conductance_per_fOhm_m2": 2.37, "percent_of_channels_reflected": 41.7, "program's_estimate_of_the_k_sum's_error_in_the_conductance_percent": 0.6}}, "clean_boundary's_specific_resistance_fOhm_m2": {"r²SCAN": 0.309, "PBEsol": 0.317, "LAK": 0.302}, "added_resistance_fOhm_m2": {"r²SCAN": -0.001, "PBEsol": -0.002, "LAK": 0.0}, "added_as_percent_of_the_clean": {"r²SCAN": 0, "PBEsol": -1, "LAK": 0}, "agreement": "The change is within our margin of 3% in every method.", "in_r²SCAN": {"guest's_neighbours_within_1.25_times_its_shortest_bonds_A": {"Rh": [1.86, 1.87, 1.87, 2.18]}, "widening_over_the_clean_boundary_A": 0.02, "grains'_slide_from_the_start_A": 0.05, "largest_change_in_a_distance_under_3.5_A_from_the_start_A": 0.15, "guest's_Bader_charge_e": -0.09}, "notes_on_the_results": {"doubts": ["In r²SCAN and PBEsol and LAK this cell or the clean one lacks the second, refined self-consistent run, so their difference is less sure.", "In the transmission's longer slab r²SCAN leaves a force of 0.10 eV/Å on a relaxed atom."]}}, {"guests_per_nm2": 3.1, "guests'_spacing_along_their_rows_and_between_those_A": [4.7, 6.9], "doubts": ["Some of these results are doubtful; see the notes after them."], "results": {"r²SCAN": {"specific_resistance_fOhm_m2": 0.311, "conductance_per_fOhm_m2": 1.36, "perfect_crystal's_ballistic_conductance_per_fOhm_m2": 2.36, "percent_of_channels_reflected": 42.3, "program's_estimate_of_the_k_sum's_error_in_the_conductance_percent": 0.8}, "PBEsol": {"specific_resistance_fOhm_m2": 0.317, "conductance_per_fOhm_m2": 1.344, "perfect_crystal's_ballistic_conductance_per_fOhm_m2": 2.34, "percent_of_channels_reflected": 42.6, "program's_estimate_of_the_k_sum's_error_in_the_conductance_percent": 0.8}, "LAK": {"specific_resistance_fOhm_m2": 0.305, "conductance_per_fOhm_m2": 1.376, "perfect_crystal's_ballistic_conductance_per_fOhm_m2": 2.37, "percent_of_channels_reflected": 42.0, "program's_estimate_of_the_k_sum's_error_in_the_conductance_percent": 0.7}}, "clean_boundary's_specific_resistance_fOhm_m2": {"r²SCAN": 0.309, "PBEsol": 0.317, "LAK": 0.302}, "added_resistance_fOhm_m2": {"r²SCAN": 0.002, "PBEsol": 0.0, "LAK": 0.003}, "added_as_percent_of_the_clean": {"r²SCAN": 1, "PBEsol": 0, "LAK": 1}, "agreement": "The change is within our margin of 3% in every method.", "in_r²SCAN": {"guest's_neighbours_within_1.25_times_its_shortest_bonds_A": {"Rh": [1.85, 1.88, 1.88, 2.19]}, "widening_over_the_clean_boundary_A": 0.04, "grains'_slide_from_the_start_A": 0.06, "largest_change_in_a_distance_under_3.5_A_from_the_start_A": 0.15, "guest's_Bader_charge_e": -0.09}, "notes_on_the_results": {"doubts": ["In r²SCAN and PBEsol and LAK this cell or the clean one lacks the second, refined self-consistent run, so their difference is less sure.", "In the transmission's longer slab r²SCAN leaves a force of 0.11 eV/Å on a relaxed atom."]}}, {"guests_per_nm2": 6.19, "guests'_spacing_along_their_rows_and_between_those_A": [3.8, 4.3], "doubts": ["Some of these results are doubtful; see the notes after them."], "results": {"r²SCAN": {"specific_resistance_fOhm_m2": 0.32, "conductance_per_fOhm_m2": 1.343, "perfect_crystal's_ballistic_conductance_per_fOhm_m2": 2.36, "percent_of_channels_reflected": 43.0, "program's_estimate_of_the_k_sum's_error_in_the_conductance_percent": 0.6}, "PBEsol": {"specific_resistance_fOhm_m2": 0.325, "conductance_per_fOhm_m2": 1.329, "perfect_crystal's_ballistic_conductance_per_fOhm_m2": 2.34, "percent_of_channels_reflected": 43.2, "program's_estimate_of_the_k_sum's_error_in_the_conductance_percent": 0.7}, "LAK": {"specific_resistance_fOhm_m2": 0.316, "conductance_per_fOhm_m2": 1.356, "perfect_crystal's_ballistic_conductance_per_fOhm_m2": 2.37, "percent_of_channels_reflected": 42.9, "program's_estimate_of_the_k_sum's_error_in_the_conductance_percent": 0.7}}, "clean_boundary's_specific_resistance_fOhm_m2": {"r²SCAN": 0.309, "PBEsol": 0.317, "LAK": 0.302}, "added_resistance_fOhm_m2": {"r²SCAN": 0.011, "PBEsol": 0.008, "LAK": 0.014}, "added_as_percent_of_the_clean": {"r²SCAN": 4, "PBEsol": 2, "LAK": 5}, "agreement": "The change is within our margin of 3% in some of the methods.", "in_r²SCAN": {"guest's_neighbours_within_1.25_times_its_shortest_bonds_A": {"Rh": [1.9, 1.9, 1.93, 2.03]}, "widening_over_the_clean_boundary_A": 0.08, "grains'_slide_from_the_start_A": 0.06, "largest_change_in_a_distance_under_3.5_A_from_the_start_A": 0.08, "guest's_Bader_charge_e": -0.09}, "notes_on_the_results": {"doubts": ["In r²SCAN and PBEsol and LAK this cell or the clean one lacks the second, refined self-consistent run, so their difference is less sure.", "In the transmission's longer slab r²SCAN leaves a force of 0.10 eV/Å on a relaxed atom."]}}], "the_boundary": {"about": "In r²SCAN, for the clean boundary in the periodic bicrystal. A bond joins atoms within 3.24 Å. An atom is disturbed if its neighbours lie, as a root mean square, over a tenth of the shortest bond from their places in either grain.", "lattice_constants_A": [3.801, 3.801, 3.801], "energy_J_m2": 1.457, "excess_volume_A3_per_A2": 0.38, "repeat's_area_A2": 16.1, "the_boundary's_plane_is": "no mirror or glide plane", "disturbed_atoms_per_nm2": 31.0, "net_bonds_missing_per_nm2": 18.6, "shortest_distances_A": {"bicrystal": {"Rh–Rh": 2.37}, "bulk": {"Rh–Rh": 2.69}}}, "structure_at_6.19_guests_per_nm2": {"guest's_place_among_the_atoms_between_counted_from_0": 11, "repeat_in_the_plane_A": [[3.8006, 0.0, 0.0], [-1.9003, 4.2492, 0.0]], "lower_crystal": {"fills_the_heights_below_A": 3.12, "vectors_A": [[-3.8006, 0.0, 0.0], [-1.9003, -4.2492, 0.0], [-1.9003, -1.6997, 0.8498]], "atoms_A": [["Rh", 0.949, 3.417, 6.944]]}, "atoms_between_A": [["Rh", 0.949, 1.723, 3.545], ["Rh", 2.849, 0.021, 4.395], ["Rh", -0.951, 2.567, 5.242], ["Rh", 0.949, 0.871, 6.097], ["Rh", 0.949, 3.422, 6.926], ["Rh", 2.849, 1.722, 7.794], ["Rh", 0.949, 0.023, 8.655], ["Rh", 0.949, 2.584, 9.473], ["Rh", 2.849, 0.863, 10.34], ["Rh", -0.953, 3.396, 11.246], ["Rh", 0.948, 1.677, 11.926], ["H", -0.902, 3.677, 13.123], ["Rh", 2.849, -0.012, 13.121], ["Rh", 0.948, 1.68, 14.318], ["Rh", -0.953, 3.399, 14.998], ["Rh", 2.848, 0.866, 15.903], ["Rh", 0.949, 2.587, 16.771], ["Rh", 0.948, 0.027, 17.588], ["Rh", 2.848, 1.726, 18.449], ["Rh", 0.948, 3.427, 19.317], ["Rh", 0.948, 0.876, 20.146], ["Rh", -0.952, 2.572, 21.001], ["Rh", 2.848, 0.026, 21.848], ["Rh", 0.948, 1.728, 22.698]], "upper_crystal": {"fills_the_heights_above_A": 23.124, "vectors_A": [[3.8006, 0.0, 0.0], [1.9003, 4.2492, 0.0], [1.9003, 1.6997, 0.8498]], "atoms_A": [["Rh", 0.948, 0.873, 20.149]]}}, "run_times": ["r²SCAN relaxation between two leads, in our DFT code, 2 runs (39 to 40 atoms): 35 to 125 s each on 16 vCPUs (AMD EPYC).", "r²SCAN relaxation of a bicrystal and its third vector, in our DFT code, 2 runs (150 to 151 atoms): 18 to 34 s each on one H200.", "r²SCAN relaxation between two leads, in our DFT code, 2 runs (79 to 196 atoms): 12 to 31 s each on one H200.", "r²SCAN transmission in our DFT code (296 atoms): 505 s on one H100.", "PBEsol transmission in our DFT code (296 atoms): 478 s on one H100.", "LAK transmission in our DFT code (296 atoms): 552 s on one H100.", "r²SCAN transmission in our DFT code, 2 runs (59 to 60 atoms): 730 to 761 s each on 16 vCPUs (AMD EPYC, Intel Xeon).", "PBEsol transmission in our DFT code, 2 runs (59 to 60 atoms): 633 to 655 s each on 16 vCPUs (AMD EPYC, Intel Xeon).", "LAK transmission in our DFT code, 2 runs (59 to 60 atoms): 400 to 673 s each on 16 vCPUs (AMD EPYC).", "r²SCAN relaxation of a bicrystal and its third vector, in our DFT code, 4 runs (30 to 61 atoms): 42 to 96 s each on 16 vCPUs (AMD EPYC).", "r²SCAN transmission in our DFT code (119 atoms): 3,115 s on 32 vCPUs (Intel Xeon).", "PBEsol transmission in our DFT code (119 atoms): 2,837 s on 32 vCPUs (Intel Xeon).", "LAK transmission in our DFT code (119 atoms): 1,124 s on 32 vCPUs (AMD EPYC)."]}